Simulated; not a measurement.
{"formula": "Hg2OCl", "space_group": "C2/c", "property": "effective masses", "method": {"name": "r²SCAN+rVV10 without spin–orbit coupling or phonons, as the bare bands' conductivity masses, averaged over each edge's carriers at 300 K", "program": "The DFT code and BoltzTraP2 26.3.1", "known_error": "In our tests against HSE06 with spin–orbit coupling, r²SCAN's mean masses were 8% off for the electrons of 12 semiconductors and 13% off for the holes of nine, which were mostly too light."}, "notes": ["A carrier's mass is the harmonic mean over directions.", "The distance to the next band is the least at one k-point, among the states within 0.1 eV of the edge.", "Coordinates of k are in the reciprocal axes of the conventional cell.", "The remaining notes are on the crystal's structure and ground state.", "The gap in r²SCAN+rVV10 is typically 20 to 30% too narrow, by our tests."], "values": {"electron_mass_mₑ": 0.72, "electron_masses_by_direction_mₑ": {"at 8° from c": 0.43, "at 8° from the normal to the bc plane": 0.63, "along b": 3.6}, "electron_mass_within_layers_mₑ": 0.51, "electron_density_of_states_mass_mₑ": 1.7, "effective_density_of_conduction_states_at_300_K_per_cm3": 5.7e+19, "conduction_bottom_at": "near k = (0.2, 0.05, −0.53)", "distance_to_the_next_conduction_band_eV": 0.0, "hole_mass_mₑ": 1.4, "hole_masses_by_direction_mₑ": {"along [10−1]": 0.7, "along b": 1.9, "at 13° from [101]": 4.6}, "hole_mass_within_layers_mₑ": 1.2, "hole_density_of_states_mass_mₑ": 2.4, "effective_density_of_valence_states_at_300_K_per_cm3": 9.5e+19, "valence_top_at": "near k = (0.84, 0, −0.17)", "distance_to_the_next_valence_band_eV": 0.14}, "structure": {"cell": {"a": 11.902, "b": 6.576, "c": 9.459, "beta": 106.7}, "sites": [["Hg", "4c", 0.25, 0.25, 0], ["Hg", "4e", 0, 0.6641, 0.25], ["Hg", "8f", 0.0448, 0.22, 0.3921], ["O", "8f", 0.0844, 0.3473, 0.9685], ["Cl", "8f", 0.1867, 0.1458, 0.6381]], "relaxed_in": "r²SCAN+rVV10", "starting_structure": "a calculated one from the Materials Project"}, "ground_state": {"method": "r²SCAN+rVV10", "program": "dft", "energy_above_hull_meV_per_atom": 52, "magnetic_order": "none"}, "notes_on_the_results": {"notes": ["The remaining notes are on the crystal's structure and ground state.", "The crystal lies 52 meV per atom above another structure of this formula, a measured one (COD 9012342) in space group C2/c too but with its atoms arranged differently."]}, "run_times": {"this_property": ["r²SCAN+rVV10 single point with band energies, 6 runs (16 atoms, 30 k-points): from 9 s (bands at 57 k-points) to 46 s (bands at 320 k-points) on 16 vCPUs (AMD EPYC), summing to 2.6 min.", "r²SCAN+rVV10 single point with band energies (16 atoms, 30 k-points, bands at 2 k-points): 10 s on 4 vCPUs (AMD EPYC).", "BoltzTraP2, band interpolation and Boltzmann transport (16 atoms, 4 bands, 697 irreducible k-points): 29 s on 4 vCPUs (AMD EPYC).", "Together these used 44 vCPU-minutes."]}}